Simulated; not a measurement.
{"formula": "GaAlSbAs", "space_group": "R3m", "property": "surface energy and work function", "of": {"face": "(1 0 -1 1)", "terminations": ["Ga, with Sb at 0.46 Å beneath it as cut", "As, with Al at 0.43 Å beneath it as cut"]}, "method": {"name": "r²SCAN+rVV10 on a slab", "program": "dft", "known_error": "In our r²SCAN tests, work functions were 0.2 eV too low on average and up to 0.7 (37 faces of 16 crystals), and five elements' mean surface energies within 21% of measurement; compounds' are untested."}, "notes": ["The surface stress is rough: in our test on one face of a metal, it went from 0.8 to 1.9 N/m with the mesh and the thickness.", "The cut breaks 6.9 Ga–As (2.53 Å) and 3.5 Al–Sb (2.60 Å) bonds per nm², for the two new faces together.", "The slab's two sides differ, so its energy and stress are their means, and any pair of numbers is in the order of the terminations.", "The slab is bare and stoichiometric. A learned potential (PET-OMat) chose its cut and starting positions, from which r²SCAN+rVV10 relaxed it, with its middle held. A reconstruction may have been missed, and no other thickness was tried.", "The values leave out spin–orbit coupling."], "caution": "Some of these results are doubtful; see the notes after them.", "structure": {"cell": {"a": 4.178, "c": 20.489}, "sites": [["Ga", "3a", 0, 0, 0], ["Al", "3a", 0, 0, 0.4901], ["Sb", "3a", 0, 0, 0.8712], ["As", "3a", 0, 0, 0.3704]], "relaxed_in": "r²SCAN+rVV10", "starting_structure": "a calculated one from the Alexandria database", "slab": {"atoms": 32, "thickness_A": 14.3, "surface_cell": {"a": 7.24, "b": 8.36, "gamma": 73.2}}}, "values": {"mean_surface_energy_J_per_m2": 0.87, "work_function_eV": null, "mean_tensile_surface_stress_averaged_over_directions_N_per_m": 0.4, "outer_atoms_move_out_from_slab_middle_A": [{"Ga": -0.9}, {"As": -0.03}]}, "ground_state": {"method": "r²SCAN+rVV10", "program": "dft", "energy_above_hull_meV_per_atom": 104, "magnetic_order": "none"}, "notes_on_the_results": {"notes": ["The crystal has next to no gap, but the slab has one of 0.21 eV, and its Fermi level is taken at the middle of that. So its levels are unreliable, and aren't given as values.", "Relaxing forms new Ga–Ga bonds of 2.51 Å, and doubles the face's cell.", "It moves Ga atoms by up to 1.3 Å, so the values are of a face that has rearranged, and may no longer end as it was cut.", "The remaining notes are on the crystal's structure and ground state.", "The ground state's bands, in r²SCAN+rVV10, touch or overlap only slightly, and that functional can close a real gap."]}, "run_times": {"this_property": ["The learned potential PET-OMat, first guess at the structure, which DFT may not use (4 atoms): 11 s on 4 vCPUs (AMD EPYC).", "The learned potential PET-OMat, screening and relaxations of candidate slabs, 3 runs (at most 112 atoms): from 37 s (1 face) to 4.2 min (12 faces) on 16 vCPUs (AMD EPYC), summing to 6.0 min.", "r²SCAN+rVV10 relaxation in a fixed cell, 3 runs (cell with vacuum): from 11 s (8 atoms, 81 k-points, 5 steps) to 58 s (32 atoms, 25 k-points, 5 steps) on 16 vCPUs (AMD EPYC), summing to 1.9 min.", "r²SCAN+rVV10 single point, 3 runs: from 37 s (8 atoms, 1,064 k-points) to 94 s (32 atoms, 56 k-points, cell with vacuum) on 16 vCPUs (AMD EPYC), summing to 3.7 min.", "r²SCAN+rVV10 single point, 3 runs: from 19 s (8 atoms, 169 k-points, cell with vacuum) to 51 s (4 atoms, 2,048 k-points) on 4 vCPUs (AMD EPYC), summing to 1.9 min.", "r²SCAN+rVV10 single point with band energies, 2 runs (bands at 20 k-points, cell with vacuum): 92 s (32 atoms, 56 k-points) and 1.7 min (28 atoms, 64 k-points) on 16 vCPUs (AMD EPYC).", "Together these used 4.1 vCPU-hours.", "These runs were for 3 cuts of its faces together."]}}